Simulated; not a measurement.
{"formula": "BaPd2GaSn", "space_group": "P4/nmm", "property": "plasma frequency and Fermi velocity", "method": {"name": "r²SCAN", "program": "The DFT code and BoltzTraP2 26.3.1", "known_error": "In our tests on 28 metals, its plasma frequencies missed the measured ones by 13% in the median and were mostly too high, most of all in the magnets Fe and FeSn, at 1.7 and 2.6 times the measured."}, "notes": ["BoltzTraP2 interpolated the bands from 1470 irreducible k-points. The sums over the Fermi surface are at 300 K, without spin–orbit coupling. The plasma frequency is Drude's, unscreened. All electrons are taken to have one mean free path λ, which isn't calculated. Correlations that make electrons heavier are left out."], "structure": {"origin_choice": 2, "cell": {"a": 4.685, "c": 10.502}, "sites": [["Ba", "2c", 0.25, 0.25, 0.2553], ["Pd", "2a", 0.75, 0.25, 0], ["Pd", "2c", 0.25, 0.25, 0.607], ["Ga", "2b", 0.75, 0.25, 0.5], ["Sn", "2c", 0.25, 0.25, 0.8744]], "relaxed_in": "r²SCAN", "starting_structure": "a calculated one from the Open Quantum Materials Database"}, "values": {"plasma_frequency_eV": 4.12, "rms_fermi_velocity_1e5_m_per_s": 4.93, "resistivity_times_mean_free_path_1e-16_ohm_m2": 15.4, "lowest_plasma_frequency_eV": 3.23, "highest_plasma_frequency_eV": 4.5, "resistivity_times_mean_free_path_along_best_axis_1e-16_ohm_m2": 12.5, "resistivity_times_mean_free_path_along_worst_axis_1e-16_ohm_m2": 28.5}, "ground_state": {"method": "r²SCAN", "program": "dft", "energy_above_hull_meV_per_atom": 58, "magnetic_order": "none"}, "notes_on_the_results": {"notes": ["The plasma frequency is 4.50 eV in the ab plane and 3.23 along c, with a root mean square of 4.12. On their own k-mesh, these sums have 0.62 states per eV and atom at the Fermi level.", "The resistivity times λ is 12.5 × 10⁻¹⁶ Ω m² in the ab plane and 28.5 along c, with a harmonic mean of 15.4."]}, "run_times": {"this_property": ["r²SCAN single point with band energies (10 atoms, 196 k-points, bands at 40 k-points): 31 s on 4 vCPUs (Intel Xeon).", "r²SCAN single point with band energies, 9 runs (10 atoms, 196 k-points): from 10 s (bands at 320 k-points) to 47 s (bands at 735 k-points) on 16 vCPUs, summing to 2.6 min.", "BoltzTraP2, band interpolation and Boltzmann transport, 5 runs (10 atoms, 8 bands): from 5 s (40 irreducible k-points) to 17 s (1,470 irreducible k-points) on 4 vCPUs (Intel Xeon), summing to 40 s.", "Together these used 47 vCPU-minutes."]}}